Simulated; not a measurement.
{"formula": "MgCoFeO4", "space_group": "P4_122", "property": "band gap", "method": {"name": "HSE06, without phonons or spin–orbit coupling", "program": "dft", "known_error": "In our tests on 44 magnetic insulators of 3d metals, HSE06 missed the measured gap, mostly an edge of absorption, by 0.7 eV on average, and was usually too wide."}, "notes": ["Those differ slightly, which adds to the error of any difference between the runs, and can by itself fail a check.", "Whether the gap is direct is judged in the zone of the magnetic cell, which is twice as large as the crystal's primitive cell and folds its bands.", "If this gap lies between the filled and the empty d levels of Co, HSE06 may overstate it, since in pyrite it sets such levels over 1 eV farther apart than GW does (Zhang and Jiang, 2021, Front. Chem. 9, 747972).", "Excitations within a partly filled d shell can absorb light far below this gap.", "The remaining notes are on the crystal's structure and ground state.", "r²SCAN+U can choose the wrong magnetic order, or give one to a crystal that really has none."], "structure": {"cell": {"a": 5.817, "c": 8.189}, "sites": [["Mg", "4a", 0, 0.2524, 0], ["Co", "4b", 0.5, 0.253, 0], ["Fe", "4c", 0.2524, 0.2524, 0.375], ["O", "8d", 0.0207, 0.2636, 0.7494], ["O", "8d", 0.2635, 0.4855, 0.9847]], "relaxed_in": "r²SCAN+U (U = 2.3 eV on Co and 2.5 eV on Fe)", "starting_structure": "a calculated one from the Open Quantum Materials Database"}, "values": {"band_gap_eV": 3.52, "gap_type": "indirect", "least_direct_gap_eV": 3.64, "sizes_of_the_largest_moments_within_atomic_spheres_μB": {"Fe": 3.83, "O": 0.15}}, "ground_state": {"method": "r²SCAN+U", "program": "dft", "energy_above_hull_meV_per_atom": 20, "band_gap_eV": 2.43, "magnetic_order": "antiferromagnetic"}, "run_times": {"this_property": ["HSE06 single point with band energies (56 atoms, 18 k-points, bands at 8 k-points, spin-polarised): 8.8 min on 32 vCPUs (Intel Xeon).", "PBEsol+U single point (56 atoms, 4 k-points, spin-polarised): 94 s on 4 vCPUs (Intel Xeon).", "PBEsol+U single point (56 atoms, 4 k-points, spin-polarised): 47 s on 16 vCPUs (Intel Xeon).", "HSE06 single point with band energies, 2 runs (56 atoms, 18 k-points, bands at 8 k-points, spin-polarised): 35 min each on 32 vCPUs (Intel Xeon).", "PBEsol+U search for the lowest filling of the orbitals (56 atoms, 4 k-points, spin-polarised, light settings): 4.5 min on 4 vCPUs (Intel Xeon).", "Together these used 42 vCPU-hours."]}}